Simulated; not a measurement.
{"material": "In₀.₀₆₂₅Al₀.₅₆₂₅Ga₀.₃₇₅Sb/CdS₀.₇₅Te₀.₂₅ on Zn₀.₉₃₇₅Mg₀.₀₆₂₅Te(110)", "family": "junctions between semiconductors of different families", "design": {"substrate": "Zn0.9375Mg0.0625Te", "face": "110", "first": "In0.0625Al0.5625Ga0.375Sb", "second": "CdS0.75Te0.25"}, "junction": "In₀.₀₆₂₅Al₀.₅₆₂₅Ga₀.₃₇₅Sb/CdS₀.₇₅Te₀.₂₅ on Zn₀.₉₃₇₅Mg₀.₀₆₂₅Te(110)", "substrate": "Zn0.9375Mg0.0625Te", "face": "110", "method": "VASP. Each layer is strained to the substrate's lattice and relaxed in r²SCAN+rVV10. Its band edges are HSE06's, plus the shift that spin–orbit coupling gives the valence edge in r²SCAN. A superlattice of the two, relaxed in r²SCAN, lines them up. An alloy's conduction edge is the centre of its lowest unfolded valley. Its valence edge comes from the centre of its cell's three top levels, split again by the standard three-band formula, with its parents' calculated splitting under this strain and the cell's own strength of spin–orbit coupling.", "check_against_measurements": {"summary": "Against 14 measured junctions between families, the barrier for holes missed by 0.38 eV on average and by up to 0.75. Ten have germanium or its tin alloy as one side, six of them from one laboratory, and all ten steps came out too large in size. Only two join a III–V to a II–VI, and both came out about 0.2 eV too small. The other two, with silicon and copper chloride, came out 0.6 eV too small, and silicon-rich layers were left out of these rules after that was seen. Ten were measured on (001), where the offset depends on the interface's make-up, and all were calculated on (110). Barriers for electrons missed by 0.34 on average, their changes were no better than predicting none, and the gaps weren't scored.", "properties": {"barrier for holes": {"bar": "missed, with values 0.38 eV off on average against a bar of 0.34, though its error in a change is 0.17 where predicting no change has 0.49", "least_change_taken_as_resolved": "0.65 eV"}}, "failed": {"barrier for electrons": "an error in a change of 0.34 eV, against a bar of 0.17 and 0.33 for predicting no change"}}, "limits": "The atoms are at rest and the interfaces abrupt. Each layer is taken as coherent and uniform, whether or not it could be grown so. This method's gaps are mostly too small, by up to about 0.3 eV in cubic III–V compounds, 0.5 in cubic II–VI ones and 0.9 in ZnO, so it can close a narrow gap that is really open. Real interfaces between families mix and dope each other, which is left out. Against the centre of the top levels in cells of 256 atoms, in r²SCAN without spin–orbit coupling, an alloy's valence edge was mostly within 0.04 eV, but up to 0.12 too low in alloys of very unlike anions, whose highest, partly localised level lay up to 0.18 above it. The small cell also mixes the valleys, so the conduction edge can lie 0.3 eV above the cell's lowest level, and is then uncertain by about 0.1.", "definition": "A barrier is the step in energy that a carrier meets in passing from the first layer into the second, as the mean of the superlattice's two interfaces. For electrons it is the second layer's conduction edge less the first's, and for holes the first layer's valence edge less the second's.", "barriers_eV": {"HSE06": {"electrons": -1.107, "holes": 1.21}, "HSE06 with spin–orbit coupling": {"electrons": -1.107, "holes": 1.3}}, "alignment_as_calculated": "of type II, with electrons in the second layer and holes in the first, whose edges lie 0.05 eV apart (within the method's error of touching)", "first_layer": {"material": "In0.0625Al0.5625Ga0.375Sb", "cell": "one special quasirandom structure of 32 atoms", "unstrained_a_by_Vegards_law_A": 6.166, "mean_strain_in_plane_percent": -0.91, "strain_along_growth_axis_percent": 0.63, "mean_tensile_stress_in_plane_GPa": -1.1, "mean_bond_lengths_A": {"Al–Sb": 2.657, "Ga–Sb": 2.646, "In–Sb": 2.77}, "band_gap_eV": {"HSE06": 1.358, "HSE06 with spin–orbit coupling": 1.158}, "HSE06_valleys_above_conduction_edge_eV": {"L": [0.14, 0.15, 0.01, 0.0], "Δ": [0.17, 0.17, 0.09], "X": [0.27, 0.27, 0.13], "Γ": [0.16]}, "splitting_of_top_two_valence_bands_from_its_parents_under_this_strain_eV": 0.075, "small_cells_own_highest_level_above_the_valence_edge_eV": -0.003, "structure_before_relaxing": {"cell_A": [[8.641, 0.0, 0.0], [0.0, 12.22, 0.0], [0.0, 0.0, 8.768]], "symbols": ["Al", "Sb", "In", "Sb", "Ga", "Sb", "Al", "Sb", "Ga", "Sb", "Ga", "Sb", "Ga", "Sb", "Al", "Sb", "Al", "Sb", "Al", "Sb", "Al", "Sb", "Al", "Sb", "Al", "Sb", "Ga", "Sb", "Ga", "Sb", "Al", "Sb"], "positions_A": [[0.0, 0.0, 1.096], [0.0, 1.528, 3.288], [2.16, 3.055, 3.288], [2.16, 4.582, 1.096], [0.0, 0.0, 5.48], [0.0, 1.528, 7.672], [2.16, 3.055, 7.672], [2.16, 4.582, 5.48], [0.0, 6.11, 1.096], [0.0, 7.638, 3.288], [2.16, 9.165, 3.288], [2.16, 10.692, 1.096], [0.0, 6.11, 5.48], [0.0, 7.638, 7.672], [2.16, 9.165, 7.672], [2.16, 10.692, 5.48], [4.32, 0.0, 1.096], [4.32, 1.528, 3.288], [6.481, 3.055, 3.288], [6.481, 4.582, 1.096], [4.32, 0.0, 5.48], [4.32, 1.528, 7.672], [6.481, 3.055, 7.672], [6.481, 4.582, 5.48], [4.32, 6.11, 1.096], [4.32, 7.638, 3.288], [6.481, 9.165, 3.288], [6.481, 10.692, 1.096], [4.32, 6.11, 5.48], [4.32, 7.638, 7.672], [6.481, 9.165, 7.672], [6.481, 10.692, 5.48]]}, "structure_after_relaxing": {"cell_A": [[8.641, 0.0, 0.0], [0.0, 12.22, 0.0], [0.0, 0.0, 8.775]], "symbols": ["Al", "Sb", "In", "Sb", "Ga", "Sb", "Al", "Sb", "Ga", "Sb", "Ga", "Sb", "Ga", "Sb", "Al", "Sb", "Al", "Sb", "Al", "Sb", "Al", "Sb", "Al", "Sb", "Al", "Sb", "Ga", "Sb", "Ga", "Sb", "Al", "Sb"], "positions_A": [[-0.012, -0.022, 1.088], [-0.08, 1.443, 3.301], [2.157, 3.07, 3.293], [2.153, 4.654, 1.015], [-0.011, -0.024, 5.493], [-0.002, 1.508, 7.666], [2.154, 3.064, 7.672], [2.16, 4.663, 5.561], [-0.013, 6.143, 1.089], [0.0, 7.631, 3.291], [2.155, 9.166, 3.296], [2.16, 10.671, 1.106], [-0.015, 6.145, 5.493], [-0.011, 7.638, 7.678], [2.155, 9.168, 7.674], [2.151, 10.681, 5.476], [4.331, -0.02, 1.087], [4.405, 1.455, 3.289], [6.488, 3.073, 3.297], [6.493, 4.582, 1.099], [4.331, -0.015, 5.493], [4.32, 1.521, 7.678], [6.485, 3.069, 7.674], [6.48, 4.596, 5.484], [4.338, 6.144, 1.088], [4.32, 7.642, 3.302], [6.485, 9.162, 3.297], [6.48, 10.65, 1.097], [4.334, 6.146, 5.492], [4.329, 7.648, 7.667], [6.484, 9.166, 7.674], [6.488, 10.662, 5.486]]}}, "second_layer": {"material": "CdS0.75Te0.25", "cell": "one special quasirandom structure of 32 atoms", "unstrained_a_by_Vegards_law_A": 6.029, "mean_strain_in_plane_percent": 1.34, "strain_along_growth_axis_percent": -1.45, "mean_tensile_stress_in_plane_GPa": 1.2, "mean_bond_lengths_A": {"Cd–S": 2.571, "Cd–Te": 2.795}, "band_gap_eV": {"HSE06": 1.46, "HSE06 with spin–orbit coupling": 1.351}, "HSE06_valleys_above_conduction_edge_eV": {"Γ": [0.0], "L": [1.68, 1.68, 1.84, 1.84], "X": [2.27, 2.27, 2.18], "Δ": [2.38, 2.37, 2.3]}, "splitting_of_top_two_valence_bands_from_its_parents_under_this_strain_eV": 0.082, "small_cells_own_highest_level_above_the_valence_edge_eV": 0.107, "structure_before_relaxing": {"cell_A": [[8.641, 0.0, 0.0], [0.0, 12.22, 0.0], [0.0, 0.0, 8.458]], "symbols": ["Cd", "S", "Cd", "S", "Cd", "S", "Cd", "S", "Cd", "S", "Cd", "S", "Cd", "Te", "Cd", "S", "Cd", "S", "Cd", "S", "Cd", "Te", "Cd", "Te", "Cd", "S", "Cd", "S", "Cd", "Te", "Cd", "S"], "positions_A": [[0.0, 0.0, 1.057], [0.0, 1.528, 3.172], [2.16, 3.055, 3.172], [2.16, 4.582, 1.057], [0.0, 0.0, 5.286], [0.0, 1.528, 7.401], [2.16, 3.055, 7.401], [2.16, 4.582, 5.286], [0.0, 6.11, 1.057], [0.0, 7.638, 3.172], [2.16, 9.165, 3.172], [2.16, 10.692, 1.057], [0.0, 6.11, 5.286], [0.0, 7.638, 7.401], [2.16, 9.165, 7.401], [2.16, 10.692, 5.286], [4.32, 0.0, 1.057], [4.32, 1.528, 3.172], [6.481, 3.055, 3.172], [6.481, 4.582, 1.057], [4.32, 0.0, 5.286], [4.32, 1.528, 7.401], [6.481, 3.055, 7.401], [6.481, 4.582, 5.286], [4.32, 6.11, 1.057], [4.32, 7.638, 3.172], [6.481, 9.165, 3.172], [6.481, 10.692, 1.057], [4.32, 6.11, 5.286], [4.32, 7.638, 7.401], [6.481, 9.165, 7.401], [6.481, 10.692, 5.286]]}, "structure_after_relaxing": {"cell_A": [[8.641, 0.0, 0.0], [0.0, 12.22, 0.0], [0.0, 0.0, 8.402]], "symbols": ["Cd", "S", "Cd", "S", "Cd", "S", "Cd", "S", "Cd", "S", "Cd", "S", "Cd", "Te", "Cd", "S", "Cd", "S", "Cd", "S", "Cd", "Te", "Cd", "Te", "Cd", "S", "Cd", "S", "Cd", "Te", "Cd", "S"], "positions_A": [[0.014, -0.013, 1.073], [0.028, 1.502, 3.128], [2.154, 2.951, 3.139], [2.137, 4.552, 1.126], [0.0, 0.029, 5.225], [0.045, 1.483, 7.373], [2.018, 3.163, 7.359], [2.136, 4.533, 5.175], [-0.005, 5.985, 1.214], [0.019, 7.71, 3.106], [2.148, 9.134, 3.135], [2.125, 10.758, 1.151], [0.156, 6.14, 5.089], [0.021, 7.701, 7.391], [2.159, 9.487, 7.356], [2.125, 10.763, 5.149], [4.313, -0.161, 1.199], [4.282, 1.5, 3.125], [6.472, 2.81, 3.033], [6.499, 4.55, 1.145], [4.323, -0.118, 5.092], [4.293, 1.504, 7.368], [6.644, 3.021, 7.51], [6.497, 4.565, 5.193], [4.32, 5.958, 1.192], [4.299, 7.698, 3.11], [6.493, 9.103, 3.151], [6.517, 10.749, 1.146], [4.157, 6.107, 5.108], [4.3, 7.705, 7.39], [6.483, 9.448, 7.34], [6.517, 10.761, 5.146]]}}, "superlattice_before_relaxing": {"cell_A": [[8.641, 0.0, 0.0], [0.0, 12.22, 0.0], [0.0, 0.0, 34.354]], "symbols": ["Al", "Sb", "In", "Sb", "Ga", "Sb", "Al", "Sb", "Ga", "Sb", "Ga", "Sb", "Ga", "Sb", "Al", "Sb", "Al", "Sb", "Al", "Sb", "Al", "Sb", "Al", "Sb", "Al", "Sb", "Ga", "Sb", "Ga", "Sb", "Al", "Sb", "Al", "Sb", "In", "Sb", "Ga", "Sb", "Al", "Sb", "Ga", "Sb", "Ga", "Sb", "Ga", "Sb", "Al", "Sb", "Al", "Sb", "Al", "Sb", "Al", "Sb", "Al", "Sb", "Al", "Sb", "Ga", "Sb", "Ga", "Sb", "Al", "Sb", "Cd", "S", "Cd", "S", "Cd", "S", "Cd", "S", "Cd", "S", "Cd", "S", "Cd", "Te", "Cd", "S", "Cd", "S", "Cd", "S", "Cd", "Te", "Cd", "Te", "Cd", "S", "Cd", "S", "Cd", "Te", "Cd", "S", "Cd", "S", "Cd", "S", "Cd", "S", "Cd", "S", "Cd", "S", "Cd", "S", "Cd", "Te", "Cd", "S", "Cd", "S", "Cd", "S", "Cd", "Te", "Cd", "Te", "Cd", "S", "Cd", "S", "Cd", "Te", "Cd", "S"], "positions_A": [[8.628, 12.198, 1.088], [8.561, 1.443, 3.301], [2.157, 3.07, 3.293], [2.153, 4.654, 1.015], [8.63, 12.196, 5.493], [8.638, 1.508, 7.666], [2.154, 3.064, 7.672], [2.16, 4.663, 5.561], [8.628, 6.143, 1.089], [0.0, 7.631, 3.291], [2.155, 9.166, 3.296], [2.16, 10.671, 1.106], [8.626, 6.145, 5.493], [8.63, 7.638, 7.678], [2.155, 9.168, 7.674], [2.151, 10.681, 5.476], [4.331, 12.2, 1.087], [4.405, 1.455, 3.289], [6.488, 3.073, 3.297], [6.493, 4.582, 1.099], [4.331, 12.205, 5.493], [4.32, 1.521, 7.678], [6.485, 3.069, 7.674], [6.48, 4.596, 5.484], [4.338, 6.144, 1.088], [4.32, 7.642, 3.302], [6.485, 9.162, 3.297], [6.48, 10.65, 1.097], [4.334, 6.146, 5.492], [4.329, 7.648, 7.667], [6.484, 9.166, 7.674], [6.488, 10.662, 5.486], [8.628, 12.198, 9.862], [8.561, 1.443, 12.076], [2.157, 3.07, 12.067], [2.153, 4.654, 9.79], [8.63, 12.196, 14.267], [8.638, 1.508, 16.44], [2.154, 3.064, 16.447], [2.16, 4.663, 14.335], [8.628, 6.143, 9.863], [0.0, 7.631, 12.066], [2.155, 9.166, 12.071], [2.16, 10.671, 9.881], [8.626, 6.145, 14.268], [8.63, 7.638, 16.453], [2.155, 9.168, 16.449], [2.151, 10.681, 14.25], [4.331, 12.2, 9.862], [4.405, 1.455, 12.064], [6.488, 3.073, 12.071], [6.493, 4.582, 9.874], [4.331, 12.205, 14.267], [4.32, 1.521, 16.453], [6.485, 3.069, 16.448], [6.48, 4.596, 14.259], [4.338, 6.144, 9.862], [4.32, 7.642, 12.076], [6.485, 9.162, 12.072], [6.48, 10.65, 9.872], [4.334, 6.146, 14.266], [4.329, 7.648, 16.442], [6.484, 9.166, 16.449], [6.488, 10.662, 14.26], [0.014, 12.207, 18.622], [0.028, 1.502, 20.677], [2.154, 2.951, 20.688], [2.137, 4.552, 18.675], [0.0, 0.029, 22.774], [0.045, 1.483, 24.922], [2.018, 3.163, 24.908], [2.136, 4.533, 22.724], [8.636, 5.985, 18.763], [0.019, 7.71, 20.655], [2.148, 9.134, 20.684], [2.125, 10.758, 18.701], [0.156, 6.14, 22.638], [0.021, 7.701, 24.94], [2.159, 9.487, 24.905], [2.125, 10.763, 22.698], [4.313, 12.059, 18.749], [4.282, 1.5, 20.674], [6.472, 2.81, 20.582], [6.499, 4.55, 18.695], [4.323, 12.102, 22.641], [4.293, 1.504, 24.917], [6.644, 3.021, 25.059], [6.497, 4.565, 22.742], [4.32, 5.958, 18.741], [4.299, 7.698, 20.659], [6.493, 9.103, 20.7], [6.517, 10.749, 18.695], [4.157, 6.107, 22.657], [4.3, 7.705, 24.939], [6.483, 9.448, 24.889], [6.517, 10.761, 22.696], [0.014, 12.207, 27.025], [0.028, 1.502, 29.079], [2.154, 2.951, 29.091], [2.137, 4.552, 27.078], [0.0, 0.029, 31.176], [0.045, 1.483, 33.325], [2.018, 3.163, 33.311], [2.136, 4.533, 31.127], [8.636, 5.985, 27.165], [0.019, 7.71, 29.057], [2.148, 9.134, 29.086], [2.125, 10.758, 27.103], [0.156, 6.14, 31.04], [0.021, 7.701, 33.342], [2.159, 9.487, 33.308], [2.125, 10.763, 31.1], [4.313, 12.059, 27.151], [4.282, 1.5, 29.076], [6.472, 2.81, 28.984], [6.499, 4.55, 27.097], [4.323, 12.102, 31.043], [4.293, 1.504, 33.319], [6.644, 3.021, 33.461], [6.497, 4.565, 31.145], [4.32, 5.958, 27.144], [4.299, 7.698, 29.062], [6.493, 9.103, 29.103], [6.517, 10.749, 27.097], [4.157, 6.107, 31.06], [4.3, 7.705, 33.341], [6.483, 9.448, 33.291], [6.517, 10.761, 31.098]]}, "superlattice_after_relaxing": {"cell_A": [[8.641, 0.0, 0.0], [0.0, 12.22, 0.0], [0.0, 0.0, 34.354]], "symbols": ["Al", "Sb", "In", "Sb", "Ga", "Sb", "Al", "Sb", "Ga", "Sb", "Ga", "Sb", "Ga", "Sb", "Al", "Sb", "Al", "Sb", "Al", "Sb", "Al", "Sb", "Al", "Sb", "Al", "Sb", "Ga", "Sb", "Ga", "Sb", "Al", "Sb", "Al", "Sb", "In", "Sb", "Ga", "Sb", "Al", "Sb", "Ga", "Sb", "Ga", "Sb", "Ga", "Sb", "Al", "Sb", "Al", "Sb", "Al", "Sb", "Al", "Sb", "Al", "Sb", "Al", "Sb", "Ga", "Sb", "Ga", "Sb", "Al", "Sb", "Cd", "S", "Cd", "S", "Cd", "S", "Cd", "S", "Cd", "S", "Cd", "S", "Cd", "Te", "Cd", "S", "Cd", "S", "Cd", "S", "Cd", "Te", "Cd", "Te", "Cd", "S", "Cd", "S", "Cd", "Te", "Cd", "S", "Cd", "S", "Cd", "S", "Cd", "S", "Cd", "S", "Cd", "S", "Cd", "S", "Cd", "Te", "Cd", "S", "Cd", "S", "Cd", "S", "Cd", "Te", "Cd", "Te", "Cd", "S", "Cd", "S", "Cd", "Te", "Cd", "S"], "positions_A": [[8.633, 12.422, 1.052], [8.554, 1.65, 3.302], [2.151, 3.27, 3.379], [2.138, 4.784, 1.055], [8.631, 12.387, 5.502], [8.641, 1.703, 7.692], [2.156, 3.263, 7.769], [2.168, 4.864, 5.651], [8.637, 6.258, 1.266], [0.001, 7.832, 3.388], [2.146, 9.365, 3.393], [2.131, 10.891, 1.245], [8.63, 6.337, 5.581], [8.636, 7.847, 7.749], [2.158, 9.376, 7.775], [2.157, 10.878, 5.57], [4.335, 12.307, 1.258], [4.413, 1.673, 3.372], [6.495, 3.284, 3.447], [6.498, 4.737, 1.246], [4.333, 12.405, 5.558], [4.323, 1.72, 7.74], [6.488, 3.263, 7.785], [6.477, 4.805, 5.616], [4.324, 6.254, 1.171], [4.32, 7.843, 3.331], [6.496, 9.369, 3.364], [6.513, 10.847, 1.167], [4.334, 6.361, 5.545], [4.33, 7.856, 7.727], [6.487, 9.373, 7.77], [6.486, 10.855, 5.565], [8.633, 12.405, 9.899], [8.564, 1.649, 12.111], [2.16, 3.28, 12.226], [2.156, 4.84, 9.907], [8.631, 12.407, 14.298], [8.643, 1.704, 16.463], [2.158, 3.248, 16.633], [2.162, 4.881, 14.511], [8.635, 6.34, 9.917], [0.008, 7.839, 12.105], [2.16, 9.373, 12.179], [2.162, 10.879, 9.98], [8.63, 6.367, 14.292], [8.633, 7.815, 16.485], [2.158, 9.329, 16.567], [2.156, 10.885, 14.372], [4.335, 12.401, 9.914], [4.41, 1.663, 12.1], [6.492, 3.279, 12.18], [6.497, 4.783, 9.976], [4.336, 12.414, 14.286], [4.321, 1.727, 16.441], [6.486, 3.247, 16.546], [6.485, 4.811, 14.369], [4.338, 6.34, 9.913], [4.323, 7.848, 12.116], [6.492, 9.366, 12.193], [6.485, 10.855, 9.975], [4.338, 6.368, 14.302], [4.334, 7.823, 16.492], [6.488, 9.345, 16.623], [6.49, 10.859, 14.408], [0.011, 12.039, 18.493], [0.031, 1.262, 20.63], [2.16, 2.712, 20.616], [2.164, 4.404, 18.622], [-0.004, -0.172, 22.741], [0.034, 1.277, 24.883], [2.014, 2.948, 24.822], [2.128, 4.314, 22.632], [8.645, 5.931, 18.501], [0.026, 7.507, 20.565], [2.156, 8.936, 20.603], [2.164, 10.526, 18.527], [0.149, 5.93, 22.545], [0.015, 7.473, 24.864], [2.156, 9.26, 24.81], [2.124, 10.561, 22.608], [4.315, 12.032, 18.43], [4.287, 1.26, 20.553], [6.479, 2.583, 20.414], [6.48, 4.402, 18.525], [4.325, 11.901, 22.552], [4.289, 1.289, 24.842], [6.632, 2.825, 24.941], [6.499, 4.333, 22.589], [4.318, 5.953, 18.525], [4.294, 7.498, 20.618], [6.486, 8.877, 20.65], [6.482, 10.529, 18.589], [4.158, 5.875, 22.59], [4.299, 7.478, 24.871], [6.479, 9.224, 24.801], [6.516, 10.554, 22.616], [0.006, 11.986, 26.985], [0.022, 1.277, 29.046], [2.149, 2.723, 28.972], [2.13, 4.344, 26.984], [-0.002, -0.208, 31.146], [0.031, 1.29, 33.354], [2.0, 3.058, 33.25], [2.125, 4.307, 30.994], [8.628, 5.782, 27.116], [0.015, 7.485, 29.033], [2.148, 8.915, 29.005], [2.123, 10.534, 27.014], [0.146, 5.91, 31.033], [0.012, 7.567, 33.292], [2.152, 9.392, 33.302], [2.124, 10.554, 31.015], [4.307, 11.854, 27.092], [4.28, 1.278, 29.037], [6.471, 2.596, 28.897], [6.495, 4.332, 27.004], [4.309, 11.895, 31.031], [4.293, 1.364, 33.305], [6.65, 2.928, 33.521], [6.505, 4.314, 31.083], [4.316, 5.748, 27.09], [4.296, 7.466, 29.031], [6.485, 8.882, 29.007], [6.507, 10.529, 27.006], [4.163, 5.84, 31.024], [4.304, 7.571, 33.237], [6.485, 9.347, 33.214], [6.505, 10.57, 30.972]]}, "run_times": ["r²SCAN+rVV10 relaxation of a strained layer in VASP, 2 runs (32 atoms): 1,445 to 2,352 s each on 16 vCPUs (Intel Xeon).", "r²SCAN and HSE06 levels of a strained layer in VASP, 2 runs (32 atoms): 1,494 to 2,636 s each on 16 vCPUs (AMD EPYC).", "r²SCAN levels of a strained layer, without and with spin–orbit coupling, in VASP, 2 runs (32 atoms): 600 to 1,236 s each on 16 vCPUs (AMD EPYC, Intel Xeon).", "r²SCAN relaxation of the superlattice in VASP, 2 runs (128 atoms): 3,292 to 4,246 s each on 60 vCPUs (AMD EPYC)."]}